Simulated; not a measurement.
{"formula": "Eu2Os2Si2B", "space_group": "C2/m", "property": "Mössbauer parameters", "of": {"nucleus": "151Eu"}, "method": {"name": "r²SCAN", "program": "dft", "known_error": "In our tests its isomer shifts missed 26 measured ones by 1.3 mm/s on average, of a range of 14."}, "notes": ["The parameters are for atoms at rest. Velocities are for the γ ray of 21.54 keV. The coupling is eQVzz, for the ground level's tabulated quadrupole moment Q of +903 mb (Stone, IAEA, INDC(NDS)-0833, 2021).", "The isomer shift is against EuF₃, from the density at the nucleus by a straight line that is fitted to the measured shifts of 26 sites. It spreads the shifts of Eu(II) about half as widely again as they are measured. For Eu(III) it has held only in oxides and a fluoride. Beside Cl and Br, r²SCAN left that ion partly divalent, and its shift 4 mm/s too low. We haven't compared this nucleus's calculated couplings with measured ones.", "Spin–orbit coupling is left out, which can move the gradients at and beside Eu and Os. In our tests it moved some heavy elements' by next to nothing, and Bi's in Bi₂Se₃ by over half.", "The gradients are those of the magnetic state, whose order, uneven filling of the orbitals or slight distortion can give a site a gradient or an asymmetry that the structure's symmetry forbids.", "In a metal, Eu that is really trivalent or of intermediate valence can come out too nearly divalent, with a shift that is several mm/s too low.", "The remaining notes are on the crystal's structure and ground state.", "r²SCAN puts Eu's filled 4f levels too high, which narrows the gap of a compound of divalent Eu or closes it, and its volume can be 5% too small. It also binds trivalent Eu too weakly, by about 0.6 eV for each Eu atom beyond its usual error, in our test against measurement.", "r²SCAN can choose the wrong magnetic order in a metal."], "caution": "The crystal's structure or ground state is in some doubt; see the notes after the results.", "structure": {"cell": {"a": 11.24, "b": 4.21, "c": 7.29, "beta": 130.44}, "sites": [["Eu", "4i", 0.4304, 0, 0.1701], ["Os", "4i", 0.2091, 0, 0.3228], ["Si", "4i", 0.1673, 0, 0.6061], ["B", "2a", 0, 0, 0]], "relaxed_in": "r²SCAN", "starting_structure": "a guess, made by putting other elements into another crystal's structure, and relaxing or resizing it with learned potentials"}, "values": {"sites": {"Eu": {"isomer_shift_mm_per_s": -6.5, "quadrupole_coupling_mm_per_s": -6.84, "Vzz_1e21_V_per_m2": -5.44, "asymmetry": 0.19, "Vzz_axis": "at 51° to its shortest bond (to B)"}}}, "ground_state": {"method": "r²SCAN", "program": "dft", "energy_above_hull_meV_per_atom": 0, "magnetic_order": "antiferromagnetic", "kind_of_order_is_decided_in_this_method": false}, "notes_on_the_results": {"notes": ["No hyperfine field is given, since in our tests at Eu and Gd its contact part was 3 to 8 times the whole measured field.", "The remaining notes are on the crystal's structure and ground state.", "The magnetic order is undecided, since the lowest states are too close to rank with confidence.", "Spin–orbit coupling takes the ground state's density of states at the Fermi level from 0.93 to 1.15 per eV per atom. So large a change may come from a sharp peak, and is then unreliable."]}, "run_times": {"this_property": ["r²SCAN single point with electric field gradients, 2 runs (14 atoms, spin-polarised): 21 s (320 k-points) and 34 s (720 k-points) on 16 vCPUs (AMD EPYC)."]}}